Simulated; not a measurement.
{"formula": "V2Ni3Ru", "space_group": "Cmmm", "property": "magnetic ground state among collinear orders", "method": {"name": "r²SCAN", "program": "dft", "known_error": "On metals of V to Ni other than oxides and halides in our tests, it told rightly whether a magnet has a net moment or is an antiferromagnet in 82 of 96, made strong magnets' net moments 14% too large on average, and gave moments to 13 of 22 that have no magnetic order. Its competing phases and elements may have used any of our builds. Put on one zero, their energies agreed within 0.13 meV per atom in nine of ten, but about one magnetic run in fifty ended in another state."}, "notes": ["The moments are spins alone, and a site's is that within a sphere whose radius is about 0.4 of its atom's shortest bond.", "Plain r²SCAN's moments in the antiferromagnetic metals that we tested were about right where the measured ones are large, but 1 to 2 μB too high where those are about 2 μB or less. Plain r²SCAN also gives moments, small or large, to many metals that have no magnetic order."], "caution": "Some of these results are doubtful; see the notes after them.", "values": {"magnetic_order": "antiferromagnetic", "kind_of_order_is_decided_in_this_method": true, "net_moment_μB_per_formula_unit": 0.0, "site_moments_μB": {"V": [0.46, -0.46], "Ru": [0.23, -0.23]}, "list_of_orders": [{"order": "the ground state's order (spins opposed in all of the Ru–V pairs at 2.48 Å, all of the V–V pairs at 2.61 Å and all at 3.71 Å)", "energy_meV_per_magnetic_atom": -3.6}, {"order": "spins opposed in all of the Ru–V pairs at 2.48 Å, all of the V–V pairs at 2.61 Å and none at 3.71 Å", "energy_meV_per_magnetic_atom": -2.7}, {"order": "spins opposed in half of the V–V pairs at 2.61 Å and all at 3.71 Å (0.6 μB on V and 0.1 μB on Ru)", "energy_meV_per_magnetic_atom": -2.4}, {"order": "parallel spins (0.1 μB on Ru)", "energy_meV_per_magnetic_atom": 0}]}, "structure": {"cell": {"a": 3.54, "b": 10.712, "c": 3.721}, "sites": [["V", "4i", 0, 0.3386, 0], ["Ni", "2c", 0.5, 0, 0.5], ["Ni", "4j", 0, 0.1692, 0.5], ["Ru", "2a", 0, 0, 0]], "relaxed_in": "r²SCAN", "starting_structure": "a calculated one from the Alexandria database"}, "ground_state": {"method": "r²SCAN", "program": "dft", "energy_above_hull_meV_per_atom": 77}, "notes_on_the_results": {"notes": ["By their coarse meshes of k-points, the list's energies can be several meV off.", "Spins are opposed in all of the Ru–V pairs at 2.47 Å and in all of the V–V pairs at 2.60 Å. DFT often gives a metal weak moments that the real one lacks, so this one's may not be real.", "This is the lowest state found from 13 collinear starts. The list's distances and energies, per V or Ru atom, are from rougher runs with fewer k-points, on the structure relaxed from parallel spins. With the two compared states relaxed and with the full k-points, this state lies 4.2 meV per V or Ru atom below parallel spins. The list leaves out further states, from +1.7 up."]}}